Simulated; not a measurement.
{"material": "amorphous SiO₂/largely crystalline HfO₂ with an oxide layer of 75% W and 25% Pb", "family": "dipole layers between amorphous silica and largely crystalline hafnia", "design": {"dopant": "Pb", "codopant": "W", "share": 75}, "added_cations_1e14_per_cm2": {"Pb": 1.81, "W": 5.44}, "method": "Learned potentials made this structure. NEP89 quenched the two films, and PET-MAD relaxed them, and then, with every mass set to 25 u, melted the middle of the stack at 5000 K, held it at 3200 K for 4.5 ps, cooled it to 1400 K in 9 ps and then to 100 K, and relaxed it. r²SCAN at 500 eV (PAW, Γ point, dipole correction) then relaxed it for up to 12 steps, towards 0.12 eV/Å. Atoms tagged 0 stayed where the potentials put them, and those tagged 2 moved as one body. The undoped stacks' and crystalline oxides' values were calculated beforehand in the DFT code, with the same PAW files. A threshold shift is the vacuum step of a blank, which is the same stack with a layer of HfO₂, less this stack's.", "check_against_measurements": "This method missed its check: for six elements, differences between mean shifts were 0.32 V off, where 0.25 was allowed and predicting no change gives 0.44. That supports a large change's direction, and not its size. The other quantities are unchecked. No measured shift was compared for Pb. No measured shift was compared for W.", "limits": "There is no silicon channel, gate metal or fixed charge, and the layer was put at the interface by hand. The potentials have no explicit long-range electrostatics. PET-MAD's energies favour large dipoles more than r²SCAN's do, so it probably exaggerates differences between layers. The slab's free faces can set its gap. The melt's height is fixed by an assumed volume for each oxide, which the added thickness mostly repeats.", "note": "This is one small glass. Its step scatters from glass to glass by 0.6 to 1.2 V, depending on the layer, so only the mean of many is a prediction. A state's shares are as the DFT code divides it among the atoms, and another division would give other shares.", "zero_of_the_shifts": "The blank only adds HfO₂ to HfO₂, which should shift nothing, yet its vacuum step lies 0.26 ± 0.05 V from that of the stack with no layer, for an unknown cause. So the zero of these shifts is unsure by about that much, and those from the blank were mostly more negative than the measured ones.", "threshold_shift_of_all_cells_V": {"mean": -0.523, "standard_error": 0.065, "cells": 128, "mean_from_the_stack_with_no_layer": -0.258}, "r2SCAN": {"vacuum_step_hafnia_less_silica_eV": 0.243, "slab_gap_eV": 2.163, "highest_filled_state_shares": {"Si": 0.0, "O": 0.95, "Hf": 0.05, "W": 0.0, "Pb": 0.0}, "lowest_empty_state_shares": {"Si": 0.0, "O": 0.39, "Hf": 0.04, "W": 0.57, "Pb": 0.0}, "threshold_shift_V": -1.771, "largest_force_left_eV_per_angstrom": 0.076, "dopants": {"Pb": {"effective_coordination_number": 3.55, "oxygen_bond_angstrom": 2.379, "share_of_its_oxygens_on_Si": 0.0, "share_of_its_oxygens_on_Hf": 0.78}, "W": {"effective_coordination_number": 4.61, "oxygen_bond_angstrom": 1.84, "share_of_its_oxygens_on_Si": 0.04, "share_of_its_oxygens_on_Hf": 0.69}}, "Si_O_Si_bridges": 45, "oxygens_on_one_Si": 6, "O_O_bonds": 0}, "structure_from_the_learned_potentials": {"cell_angstrom": [10.5, 10.5, 30.0], "elements": "Si O O O O O O O O O Si O Si O O Si Si Si O O O O Si O O O O O Si O O Si O O O Si Si O O O O O O O O Si O Si O O Si Si Si O Si Si Si Si O O Si O O Si O O O Si O O Si O O O Hf Hf Hf O O Hf Hf O O O O Hf O O O Hf O O Hf O O O Hf O O Hf Hf Hf O Hf O O O O Hf O Hf O O O Hf Hf O O O O Hf O Hf O Hf O O O O Hf O O O O O O O Hf O O O O Hf Hf O O O O O O O W Pb W O W O O W O O O W O O W O O O O Pb O", "tags": "1011111110001011000010010010010011111100010010001011111110001100110001112112111111112222111212121212212112212222211121222121221212221121112112221111111111111111111111111111", "positions_angstrom": [[6.673, 4.391, 11.6], [1.604, 3.578, 8.417], [8.829, 1.618, 9.567], [3.082, 3.462, 10.575], [7.582, 5.696, 11.907], [8.117, 9.589, 9.471], [7.363, 0.493, 11.532], [5.823, 4.776, 10.241], [5.553, 9.452, 10.374], [5.848, 6.997, 8.78], [1.526, 3.075, 6.884], [8.261, 9.441, 5.152], [8.417, 1.699, 11.144], [1.726, 1.472, 6.818], [9.867, 6.948, 11.639], [0.868, 6.766, 11.017], [8.939, 3.014, 5.799], [4.393, 4.19, 6.826], [9.164, 0.213, 7.276], [5.529, 4.785, 5.767], [4.153, 1.137, 10.224], [5.599, 0.946, 5.981], [9.341, 0.075, 5.658], [0.886, 9.836, 12.715], [7.541, 5.536, 7.337], [2.897, 3.779, 6.22], [4.119, 2.232, 12.688], [0.413, 10.182, 5.396], [8.28, 0.438, 8.596], [1.785, 7.166, 12.308], [4.138, 5.215, 8.058], [7.196, 8.347, 5.785], [0.996, 5.233, 10.45], [7.519, 8.249, 11.549], [0.555, 10.289, 10.086], [0.631, 0.461, 11.588], [1.473, 9.205, 9.274], [5.673, 4.251, 12.859], [1.435, 9.415, 7.636], [3.192, 10.084, 5.748], [8.231, 4.339, 5.095], [9.804, 1.359, 11.913], [5.116, 2.912, 7.521], [6.744, 0.899, 8.311], [8.355, 6.698, 9.545], [7.1, 5.345, 5.777], [7.702, 2.66, 6.822], [7.386, 6.855, 8.281], [2.983, 9.318, 9.869], [7.171, 6.848, 5.097], [2.27, 4.541, 9.714], [4.859, 5.786, 9.385], [3.328, 2.047, 11.29], [7.654, 3.102, 11.435], [4.326, 10.164, 9.581], [8.348, 6.896, 11.154], [7.12, 9.595, 10.749], [1.708, 10.411, 6.38], [7.702, 8.119, 7.314], [9.097, 1.572, 5.007], [4.687, 3.311, 13.778], [3.425, 4.2, 14.371], [4.488, 10.1, 7.977], [6.295, 1.896, 7.119], [0.989, 7.724, 9.702], [1.892, 1.441, 11.625], [5.653, 8.899, 5.802], [4.717, 10.113, 6.368], [10.487, 3.394, 6.31], [3.37, 5.89, 10.085], [2.63, 4.862, 15.608], [2.016, 1.006, 19.543], [4.641, 5.933, 24.993], [0.804, 5.963, 21.378], [3.814, 4.885, 18.963], [6.08, 9.436, 23.466], [5.79, 2.315, 16.964], [0.526, 7.109, 19.171], [3.654, 8.918, 21.025], [6.955, 0.564, 20.603], [1.878, 7.658, 20.766], [5.962, 4.492, 16.678], [6.62, 2.384, 21.387], [1.57, 3.784, 16.31], [2.2, 5.935, 24.942], [0.83, 2.435, 23.461], [9.892, 9.435, 24.993], [4.965, 0.686, 23.175], [1.693, 8.586, 16.397], [2.037, 2.336, 17.777], [9.975, 8.444, 14.502], [10.214, 7.685, 23.178], [3.54, 9.723, 16.21], [4.966, 7.684, 23.18], [2.163, 8.849, 19.034], [10.216, 4.186, 23.177], [6.357, 9.557, 17.523], [2.2, 2.435, 24.934], [6.689, 8.387, 19.087], [8.746, 4.183, 24.57], [6.083, 2.435, 23.471], [6.873, 4.184, 20.675], [9.892, 5.934, 24.993], [5.313, 7.606, 20.347], [7.255, 6.871, 16.554], [4.966, 4.184, 23.179], [2.241, 0.682, 22.979], [4.977, 4.093, 20.22], [0.831, 5.936, 23.467], [2.2, 9.438, 24.94], [3.493, 4.182, 24.567], [7.451, 2.438, 24.949], [7.494, 4.18, 22.986], [0.078, 2.38, 18.472], [0.429, 4.189, 20.535], [1.407, 8.357, 13.843], [7.493, 0.69, 22.986], [0.447, 2.364, 21.296], [7.492, 7.684, 22.985], [4.641, 9.434, 24.99], [3.494, 0.683, 24.564], [3.456, 6.492, 20.249], [6.08, 5.934, 23.469], [8.75, 10.044, 20.844], [3.495, 7.683, 24.568], [7.45, 9.438, 24.94], [6.199, 9.277, 21.351], [2.243, 4.186, 22.98], [0.832, 9.429, 21.266], [8.745, 7.684, 24.569], [9.894, 2.433, 24.99], [10.214, 0.684, 23.175], [5.241, 6.361, 18.504], [10.334, 9.962, 18.498], [4.641, 2.432, 24.993], [6.483, 0.756, 18.585], [7.992, 2.142, 16.878], [10.405, 0.591, 20.336], [7.451, 5.936, 24.942], [7.217, 8.049, 14.162], [6.358, 6.143, 21.243], [2.243, 7.684, 22.984], [0.83, 9.435, 23.465], [8.746, 0.684, 24.569], [4.001, 2.915, 17.844], [5.06, 6.328, 14.859], [9.501, 4.359, 17.151], [4.683, 0.881, 20.497], [3.27, 9.004, 14.329], [5.432, 2.63, 15.008], [9.758, 7.669, 17.006], [0.606, 8.452, 17.917], [5.094, 7.761, 13.214], [3.417, 10.356, 19.891], [4.273, 9.881, 18.402], [8.473, 7.966, 15.391], [9.03, 4.311, 19.912], [9.978, 3.539, 14.431], [5.563, 6.221, 16.588], [7.989, 9.454, 16.326], [1.39, 5.851, 15.058], [7.013, 3.501, 18.721], [8.749, 2.926, 18.28], [1.935, 4.111, 19.229], [5.234, 0.403, 16.297], [10.27, 4.788, 15.535], [3.484, 5.536, 16.816], [9.135, 6.047, 14.975], [2.383, 0.802, 16.655], [8.648, 1.64, 19.669], [8.616, 7.832, 20.935], [4.968, 8.261, 16.623]]}, "structure_after_r2SCAN": {"cell_angstrom": [10.5, 10.5, 30.0], "elements": "Si O O O O O O O O O Si O Si O O Si Si Si O O O O Si O O O O O Si O O Si O O O Si Si O O O O O O O O Si O Si O O Si Si Si O Si Si Si Si O O Si O O Si O O O Si O O Si O O O Hf Hf Hf O O Hf Hf O O O O Hf O O O Hf O O Hf O O O Hf O O Hf Hf Hf O Hf O O O O Hf O Hf O O O Hf Hf O O O O Hf O Hf O Hf O O O O Hf O O O O O O O Hf O O O O Hf Hf O O O O O O O W Pb W O W O O W O O O W O O W O O O O Pb O", "tags": "1011111110001011000010010010010011111100010010001011111110001100110001112112111111112222111212121212212112212222211121222121221212221121112112221111111111111111111111111111", "positions_angstrom": [[6.647, 4.368, 11.551], [1.604, 3.578, 8.417], [8.825, 1.621, 9.555], [3.053, 3.418, 10.57], [7.545, 5.674, 11.866], [8.109, 9.585, 9.453], [7.347, 0.482, 11.503], [5.849, 4.742, 10.159], [5.544, 9.433, 10.367], [5.848, 6.997, 8.78], [1.526, 3.075, 6.884], [8.261, 9.441, 5.152], [8.4, 1.689, 11.133], [1.726, 1.472, 6.818], [9.86, 6.891, 11.613], [0.845, 6.727, 10.958], [8.939, 3.014, 5.799], [4.393, 4.19, 6.826], [9.164, 0.213, 7.276], [5.529, 4.785, 5.767], [4.086, 1.1, 10.136], [5.599, 0.946, 5.981], [9.341, 0.075, 5.658], [0.77, 9.766, 12.665], [7.541, 5.536, 7.337], [2.897, 3.779, 6.22], [4.148, 2.098, 12.584], [0.413, 10.182, 5.396], [8.28, 0.438, 8.596], [1.792, 7.108, 12.217], [4.138, 5.215, 8.058], [7.196, 8.347, 5.785], [0.977, 5.201, 10.395], [7.538, 8.236, 11.507], [0.544, 10.27, 10.053], [0.588, 0.421, 11.57], [1.458, 9.176, 9.264], [5.563, 4.232, 12.73], [1.435, 9.415, 7.636], [3.192, 10.084, 5.748], [8.231, 4.339, 5.095], [9.785, 1.346, 11.887], [5.116, 2.912, 7.521], [6.744, 0.899, 8.311], [8.365, 6.68, 9.527], [7.1, 5.345, 5.777], [7.702, 2.66, 6.822], [7.386, 6.855, 8.281], [2.975, 9.242, 9.853], [7.171, 6.848, 5.097], [2.274, 4.515, 9.714], [4.865, 5.774, 9.376], [3.288, 1.979, 11.237], [7.631, 3.085, 11.414], [4.305, 10.112, 9.571], [8.334, 6.87, 11.138], [7.116, 9.581, 10.736], [1.708, 10.411, 6.38], [7.702, 8.119, 7.314], [9.097, 1.572, 5.007], [4.628, 3.235, 13.645], [3.276, 4.007, 14.194], [4.488, 10.1, 7.977], [6.295, 1.896, 7.119], [0.944, 7.694, 9.647], [1.867, 1.379, 11.62], [5.653, 8.899, 5.802], [4.717, 10.113, 6.368], [10.487, 3.394, 6.31], [3.385, 5.85, 10.097], [2.369, 4.699, 15.34], [1.745, 0.76, 19.184], [4.375, 5.675, 24.634], [0.538, 5.718, 21.022], [3.588, 4.689, 18.626], [5.813, 9.178, 23.108], [5.603, 2.169, 16.78], [0.277, 6.89, 18.828], [3.393, 8.68, 20.681], [6.731, 0.316, 20.311], [1.636, 7.385, 20.415], [5.545, 4.381, 16.579], [6.37, 2.147, 21.03], [1.307, 3.607, 16.001], [1.933, 5.677, 24.583], [0.563, 2.177, 23.102], [9.625, 9.177, 24.634], [4.699, 0.428, 22.816], [1.458, 8.42, 15.99], [1.8, 2.146, 17.455], [9.69, 8.296, 14.188], [9.948, 7.427, 22.82], [3.357, 9.628, 15.924], [4.7, 7.426, 22.821], [1.976, 8.565, 18.635], [9.949, 3.928, 22.818], [6.14, 9.393, 17.252], [1.933, 2.177, 24.576], [6.465, 8.218, 18.79], [8.479, 3.925, 24.211], [5.816, 2.177, 23.113], [6.686, 3.952, 20.366], [9.625, 5.676, 24.634], [5.048, 7.383, 20.061], [7.014, 6.651, 16.29], [4.699, 3.926, 22.82], [1.974, 0.424, 22.621], [4.818, 3.9, 19.806], [0.564, 5.678, 23.108], [1.933, 9.18, 24.581], [3.227, 3.924, 24.208], [7.184, 2.179, 24.59], [7.227, 3.922, 22.627], [-0.13, 2.226, 18.177], [0.21, 3.932, 20.209], [1.217, 8.234, 13.768], [7.226, 0.432, 22.627], [0.208, 2.105, 20.957], [7.226, 7.426, 22.626], [4.374, 9.176, 24.632], [3.227, 0.425, 24.206], [3.218, 6.215, 20.019], [5.813, 5.675, 23.11], [8.512, 9.776, 20.496], [3.228, 7.425, 24.21], [7.184, 9.18, 24.581], [5.924, 9.055, 21.018], [1.977, 3.928, 22.622], [0.616, 9.185, 20.895], [8.478, 7.426, 24.21], [9.627, 2.175, 24.631], [9.948, 0.426, 22.816], [4.89, 6.318, 18.226], [10.114, 9.723, 18.16], [4.374, 2.174, 24.635], [6.223, 0.585, 18.311], [7.822, 1.864, 16.571], [10.174, 0.331, 20.028], [7.184, 5.678, 24.583], [6.91, 7.896, 13.966], [6.128, 5.902, 20.897], [1.976, 7.426, 22.626], [0.564, 9.177, 23.106], [8.479, 0.426, 24.211], [3.74, 2.69, 17.53], [4.777, 6.183, 14.605], [9.241, 4.154, 16.814], [4.394, 0.679, 20.208], [3.145, 8.882, 14.056], [5.443, 2.57, 14.825], [9.57, 7.405, 16.653], [0.398, 8.23, 17.576], [4.754, 7.573, 12.921], [3.159, 10.144, 19.583], [4.028, 9.744, 18.082], [8.234, 7.787, 15.116], [8.795, 4.07, 19.61], [9.724, 3.369, 14.114], [5.289, 6.13, 16.335], [7.801, 9.252, 16.103], [1.146, 5.667, 14.724], [6.809, 3.257, 18.377], [8.544, 2.682, 17.966], [1.731, 3.897, 18.926], [5.02, 0.281, 16.008], [10.008, 4.618, 15.214], [3.15, 5.43, 16.554], [8.864, 5.868, 14.642], [2.106, 0.633, 16.292], [8.43, 1.394, 19.344], [8.368, 7.557, 20.55], [4.746, 8.122, 16.34]]}, "run_times": ["melt and quench of 2 cells with the learned potential PET-MAD, 64 runs (172 atoms): 2,232 to 5,396 s each on 4 vCPUs (AMD EPYC, Intel Xeon).", "r²SCAN relaxation, 128 runs (172 atoms): 120 to 1,000 s each on 16 vCPUs (AMD EPYC, Intel Xeon).", "HSE06 single point, 4 runs (172 atoms): 479 to 562 s each on 16 vCPUs (AMD EPYC)."]}